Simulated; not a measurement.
{"formula": "In2TiO5", "space_group": "Pnma", "property": "relaxed structure and formation energy", "method": {"name": "r²SCAN", "program": "dft", "known_error": "On oxides and halides in our tests, it missed measured formation enthalpies by 0.07 eV per atom and volumes by 1% on average. Its competing phases and elements may have used one too. Put on one zero, their energies agreed within 0.13 meV per atom in nine of ten, but about one magnetic run in fifty ended in another state."}, "notes": ["A learned potential took the relaxation's first steps, and DFT finished it. No distortion of lower symmetry was looked for, except any that an order of spins or orbitals brings, so the crystal may be unstable against one.", "The hull is built from a list of measured and predicted phases of these elements, in the same method. Most of those were relaxed by a learned potential and then loosely by DFT, which in a few left the potential's cell as it was.", "In our tests the cohesive energies of 22 transition metals missed by 0.4 eV per atom on average, and a compound carries its elements' errors in proportion.", "A label such as In1 counts that element's sites, in the structure's order.", "The gap in r²SCAN is typically 20 to 30% too narrow, by our tests."], "structure": {"cell": {"a": 7.277, "b": 3.5, "c": 14.955}, "sites": [["In", "4c", 0.0999, 0.25, 0.0835], ["In", "4c", 0.1725, 0.25, 0.7395], ["Ti", "4c", 0.1088, 0.25, 0.4222], ["O", "4c", 0.2411, 0.25, 0.3195], ["O", "4c", 0.3464, 0.25, 0.4957], ["O", "4c", 0.3714, 0.25, 0.1487], ["O", "4c", 0.4264, 0.25, 0.9545], ["O", "4c", 0.4391, 0.25, 0.6756]], "relaxed_in": "r²SCAN", "before_relaxation": {"source": "a calculated one from the Materials Project", "space_group": "Pnma", "cell": {"a": 7.274, "b": 3.516, "c": 14.96}, "sites": [["In", "4c", 0.0991, 0.25, 0.0836], ["In", "4c", 0.1737, 0.25, 0.7396], ["Ti", "4c", 0.1075, 0.25, 0.4226], ["O", "4c", 0.2404, 0.25, 0.3195], ["O", "4c", 0.3457, 0.25, 0.4958], ["O", "4c", 0.3704, 0.25, 0.1487], ["O", "4c", 0.4281, 0.25, 0.9545], ["O", "4c", 0.4402, 0.25, 0.6754]]}}, "values": {"formation_energy_eV_per_atom": -2.404, "energy_above_hull_meV_per_atom": 0, "cohesive_energy_eV_per_atom": 5.36, "band_gap_eV": 2.75, "gap_is_direct": false, "least_direct_gap_eV": 2.77, "density_g_per_cm3": 6.23, "volume_Å3_per_atom": 11.9, "magnetic_order": "none", "dimensions_of_bonding": 3, "is_polar": false, "nearest_neighbours_Å": {"Ti–O": 1.81, "In–O": 2.12}, "neighbours": {"In1 and In2": "6 O at 2.12 to 2.25 Å [InO₆ octahedron, angles 76 to 105°]", "Ti": "6 O at 1.81 to 2.27 Å [TiO₆ octahedron, uneven bonds, angles 73 to 107°]", "O1": "1 Ti at 1.81 Å and 2 In at 2.21 Å", "O2 and O3": "1 Ti at 2.03 to 2.05 Å and 3 In at 2.19 to 2.24 Å", "O4": "3 Ti (2 at 1.83 and 1 at 2.27 Å, the nearest two 145° apart)", "O5": "4 In (1 at 2.12, 1 at 2.16 and 2 at 2.25 Å)"}, "shortest_distances_of_other_pairs_Å": {"Ti–Ti": 3.32, "In–In": 3.35, "In–Ti": 3.57}, "lowest_mixture_of_other_formulas": [{"formula": "In2O3", "space_group": "Ia-3", "share_of_atoms": 0.625, "formation_energy_eV_per_atom": -1.851, "structure_is_from": "the Materials Project"}, {"formula": "TiO2", "space_group": "I4_1/amd", "share_of_atoms": 0.375, "formation_energy_eV_per_atom": -3.326, "structure_is_from": "the Materials Project"}], "energy_above_that_mixture_meV_per_atom": 0}, "measured": ["Measured: density 6280 kg/m³.", "Measured: density 6.25 g/cm³ (measured density)."], "notes_on_the_results": {"notes": ["Through its 6 O, In1 shares edges with 6 In, and corners with 2 In (In–O–In 118°) and 4 Ti. Through its 6 O, In2 shares edges with 4 In, and corners with 4 In (In–O–In 117 to 118°) and 4 Ti. Through its 6 O, Ti shares edges with 2 Ti, and corners with 8 In and 2 Ti (Ti–O–Ti 145°).", "The formation energy is relative to tetragonal In, ω-Ti (lower in r²SCAN than its usual form) and O₂ molecules.", "The TiO₂ in the mixture lies 14 meV per atom below its usual form, which is in space group P4_2/mnm (COD 9001681).", "Learned potentials relaxed some other structures of this formula and put them higher, and DFT didn't calculate them. The nearest is in space group Cmcm, and is estimated to lie about 65 meV per atom higher.", "The relaxed crystal is itself among the listed phases, one from the Materials Project, and the Materials Project or the COD lists a sample in its space group.", "No moments survive from a start with parallel spins.", "The band gap is indirect, from a point near k = (0.5, 0.29, 0.5) to Γ. The least direct gap lies at Γ. Here k is in the reciprocal axes of the conventional cell."]}, "run_times": {"relaxation_and_ground_state": ["The learned potential PET-MAD, first guess at the structure, which DFT may not use (32 atoms): 10 s on 4 vCPUs (AMD EPYC).", "r²SCAN single point (32 atoms, 30 k-points, spin-polarised): 33 s on 4 vCPUs (AMD EPYC).", "r²SCAN single point (32 atoms, 108 k-points): 11 s on 16 vCPUs (AMD EPYC).", "r²SCAN relaxation (32 atoms, 30 k-points, 5 steps): 12 s on 16 vCPUs (AMD EPYC).", "r²SCAN single point with band energies, 2 runs (32 atoms, 30 k-points): 9 s (bands at 32 k-points) and 12 s (bands at 39 k-points) on 16 vCPUs (AMD EPYC).", "r²SCAN single point with band energies (32 atoms, 30 k-points, bands at 7 k-points): 17 s on 4 vCPUs (AMD EPYC).", "Together these used 16 vCPU-minutes."]}}